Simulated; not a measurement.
{"formula": "KHfS2F", "space_group": "P2_1/m", "property": "point defect", "of": {"defect": "interstitial H"}, "method": {"name": "r²SCAN supercell at one k-point, searched from several starting structures in PBEsol, corrected for its size, and set against HSE06's band edges", "program": "VASP 6.6.1, with our DFT code for the band edges and the permittivity, and pydefect 0.10.1 for the correction", "known_error": "Hydrogen's levels were 0.07 eV from measured ones on average in eight semiconductors; formation energies were 0.5 eV off for Schottky and Frenkel pairs, nearly all in halides, and a like calculation of neutral oxygen vacancies was 0.8 eV off."}, "notes": ["Charges from +1 to −1 were calculated, in a supercell of 50 atoms whose images lie 10.3 Å apart. There, at one mean-value k-point, away from Γ, VASP relaxed eleven defect structures with PBEsol, and then, with r²SCAN, the best at each charge that the defect held. A relaxation stops, often at its first step in the second functional, once it is predicted to gain under 4 meV more in the first or 8 meV in the second, and that gain is counted. One that runs out of steps may have up to 50 meV left. The size correction (after Kumagai and Oba) uses a static permittivity of 6 to 27 by axis.", "Only its likeliest places were calculated, so a lower one may have been missed. Only the nearest neighbours are listed, so longer bonds may be left out. HSE06 often makes so wide a gap too narrow, by a few tenths of an eV or, in the widest, by over 2 eV, so levels may lie further from one edge or both than is given, and one just inside the true gap may be missed. The edges' error also passes into the formation energies of charged states, and of those with a shallow or localised carrier.", "The remaining notes are on the crystal's structure and ground state.", "The gap in r²SCAN is typically 20 to 30% too narrow, by our tests."], "values": {"host_band_gap_eV": 2.75, "stable_charges": [1, -1], "transition_levels": [{"charges": "+1/-1", "above_valence_band_eV": 2.42, "below_conduction_band_eV": 0.33}], "formation_energy_with_fermi_level_at_valence_band_top_eV": {"+1": -0.51, "-1": 4.34}, "formation_energy_with_fermi_level_in_mid_gap_eV": 0.86, "growth_for_these_energies": {"favours_the_defect": "most", "chemical_potentials_from_elements_at_0_K_eV": {"H": -0.71}, "in_equilibrium_with": ["H₂ gas at 1000 K and 1 bar"]}}, "structure": {"cell": {"a": 7.565, "b": 3.702, "c": 8.61, "beta": 107.87}, "sites": [["K", "2e", 0.203, 0.25, 0.3039], ["Hf", "2e", 0.3259, 0.25, 0.8231], ["S", "2e", 0.657, 0.25, 0.3662], ["S", "2e", 0.6822, 0.25, 0.9657], ["F", "2e", 0.0506, 0.25, 0.7591]], "relaxed_in": "r²SCAN", "starting_structure": "a guess, made by putting other elements into another crystal's structure, and relaxing or resizing it with learned potentials"}, "ground_state": {"method": "r²SCAN", "program": "our DFT code", "energy_above_hull_meV_per_atom": 0, "magnetic_order": "none"}, "notes_on_the_results": {"notes": ["Aligned by the mean electrostatic potential, HSE06's valence-band top lies 0.34 eV below r²SCAN's, and its conduction-band bottom 0.20 eV above r²SCAN's, whose gap is 2.21 eV with the supercell's settings. These values leave out spin–orbit coupling, which hardly changes the ground state's gap. Unless it is said below, a deep level stays put while those edges move, so its depth changes by that edge's shift.", "The level (+1/−1) takes more than one electron at once (negative U), and there the charge 0 lies 0.24 eV higher by a hydrogen-like estimate.", "At a charge of +1, it has 1 S at 1.34 Å. At a charge of −1, it has 3 Hf at 2.02 to 2.08 Å and 3 S at 2.33 to 2.47 Å.", "H₂ is taken as no richer than at 1000 K and 1 bar, and all else is at 0 K. Steam and hydrogen's other gaseous compounds are counted only as solids at 0 K, so in a crystal that hydrogen reduces easily the true formation energy is higher. With the Fermi level less than 0.51 eV above the valence-band top its energy is below zero, so it would form until it had pushed the Fermi level back."]}, "run_times": {"this_property": ["Our DFT code, r²SCAN single point (10 atoms, 36 k-points): 15 s on 4 vCPUs (Intel Xeon).", "Our DFT code, HSE06 single point with band energies (10 atoms, 48 k-points, bands at 2 k-points): 1.9 min on 16 vCPUs (Intel Xeon).", "Our DFT code, r²SCAN single point with band energies (10 atoms, 80 k-points, bands at 4 k-points): 20 s on 4 vCPUs (Intel Xeon).", "Our DFT code, r²SCAN DFPT Γ-point phonons, permittivity and Born charges with their ground state (10 atoms, 72 k-points, further k-points of its own for the field's response): 42 s on 16 vCPUs (AMD EPYC).", "pydefect, finite-size charge corrections, 11 runs: 2 s each on 4 vCPUs (Intel Xeon), summing to 22 s.", "Its runs, timed or not, include those on the perfect crystal, and any on an element, but not those behind its hull of competing phases."]}}